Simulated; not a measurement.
{"reaction": "InMe2(dmae) → InMe2 + dmae", "what": "Loss of dmae from (2-dimethylaminoethoxo)dimethylindium as a radical, in the gas", "ligands": {"Me": "methyl", "dmae": "2-dimethylaminoethoxo"}, "about": "Each species is calculated as one uncharged molecule in vacuum, in its lowest form found, whatever its form in a real solid, liquid or vapour. Molecules are chosen to fill series, and some have never been made.", "series": ["Loss of dmae from MMe2(dmae) as a radical, in the gas", "Loss of X from InMe2X as a radical, in the gas", "Loss of dmae from In(dmae)Z2 as a radical, in the gas"], "method": {"program": "The DFT code, in Gaussian basis sets, with all electrons and scalar relativity (X2C).", "structures": "Shapes, conformers and spins were searched with the learned potential OrbMol-v2. The lowest few of each spin were then relaxed in PBE0-D3(BJ), which also gave the harmonic vibrations. That used x2c-TZVPPall on C and H, and the energies' basis on other atoms.", "energies": "Single points on those structures, each with a search for lower electronic states, in x2c-TZVPPall (quadruple zeta from K on) with added diffuse functions, and with no counterpoise correction. Open shells are unrestricted, and so is a singlet where that lowers it. Each species has the spin that is lowest in ωB97M-V, which is the main method. ωB97M(2) is a double hybrid.", "CCSD(T)": "On restricted Hartree–Fock orbitals, in x2c-TZVPPall, plus MP2's change on going to x2c-QZVPPall with added diffuse functions. Hf to Hg instead have cc-pwCVTZ-PP and cc-pwCVQZ-PP, with core potentials. The valence is correlated, with any shells just under it, and the rest is frozen. It isn't extrapolated to a complete basis.", "thermal_terms": "An ideal gas at 1 bar, of rigid rotors with PBE0-D3(BJ)'s unscaled harmonic vibrations. The entropy of modes under about 100 cm⁻¹ is damped by Grimme's formula. Only one conformer counts, so entropies and free energies of floppy molecules are rough. All the methods share these terms, and the spin–orbit shift.", "charges_and_bond_orders": "Intrinsic charges and spin populations come from the DFT code's own form of intrinsic atomic orbitals, and bond orders are Wiberg–Mayer indices in similar orbitals.", "spin_orbit_coupling": "Its shift is that of self-consistent two-component PBE0, in a triple-zeta basis with spin–orbit core potentials on heavy atoms. A light degenerate radical has its first-order lowering instead, and a free F, Cl or Br atom has its hydride's shift plus that lowering (an atom's from the DFT code's built-in PBE atom)."}, "check_against_measurements": "This reaction counts as unchecked, as the check had too few cases like it. On 36 measured main-group bond enthalpies (nearly all to H, halogens or alkyls, and none of them to Ga or In), ωB97M-V is off by a mean of 10 kJ/mol (3.1%), and passes the marks that were set beforehand.", "check_of_the_search": "Of 139 random reactions that were searched again, with 2.5 times the effort and other random starts, 0 of 263 species and 2 of 32 saddles came out over 4 kJ/mol lower. The largest fall in a barrier was 41 kJ/mol (13%). The reaction enthalpies moved by a mean of 0.1 kJ/mol (0.04%). That leaves out 1 whose repeat hadn't ended.", "products_less_reactants": {"enthalpy_at_298_K_kJ_per_mol": {"ωB97M-V": 397.8, "PBE0-D3(BJ)": 365.5, "r²SCAN-D4": 351.8, "ωB97M(2)": 406.8, "CCSD(T)": 413.9}, "agreement": "The 5 values agree on its sign. They span 62 kJ/mol, or 16% of ωB97M-V's.", "its_parts_kJ_per_mol": {"ωB97M-V electronic energy": 411.8, "spin–orbit shift": -0.4, "PBE0-D3(BJ) zero-point energy": -15.7, "heating to 298 K": 2.2}, "PBE0-D3(BJ)_entropy_at_298_K_J_per_mol_K": 208, "ωB97M-V_Gibbs_energy_at_1_bar_kJ_per_mol": {"298 K": 336, "500 K": 292, "700 K": 250}, "D3(BJ)_dispersion's_part_of_PBE0's_value_kJ_per_mol": 19.0}, "the_broken_bond_in_PBE0-D3(BJ)": {"ligand": "dmae", "binds": "by 2 of its 2 possible donor atoms", "distances_Å": {"In–O": 2.065, "In–N": 2.39}, "sum_of_those_bonds'_orders": 0.92, "ligand's_intrinsic_charge_e": -0.37, "ligand's_Bader_charge_e": -0.62, "electronic_energy_to_part_the_unrelaxed_fragments_kJ_per_mol": 415, "their_relaxation_afterwards_kJ_per_mol": {"the rest": -6, "the ligand": -31}}, "ceilings_on_the_rate": {"method": "A rough ceiling, as no path was searched: the equilibrium constant, times the rate at which the two products would rejoin if every collision of hard spheres 5 Å across did so, and at most kT/h. A barrier to rejoining, a change of spin or the need to line up makes the real rate lower, perhaps by powers of ten. It's the forward rate alone, in the high-pressure limit, so a small molecule at a reactor's pressure can be far slower, and a surface far faster. The rates aren't checked against measurements, and an error of 10 kJ/mol changes one 8-fold at 300 °C. The methods share their entropies, whose error can be tenfold too, and isn't in the spread.", "200 °C": {"log10_of_the_rate_per_s": {"ωB97M-V": -23.2, "PBE0-D3(BJ)": -19.6, "r²SCAN-D4": -18.1, "ωB97M(2)": -24.2, "CCSD(T)": -25.0}, "spread_across_methods_in_powers_of_ten": 6.9, "in_ωB97M-V": {"set_by": "the products' parting", "ΔH_kJ_per_mol": 397, "log10_of_the_prefactor_of_exp(−ΔH/RT)_per_s": 20.6}}, "300 °C": {"log10_of_the_rate_per_s": {"ωB97M-V": -15.6, "PBE0-D3(BJ)": -12.6, "r²SCAN-D4": -11.4, "ωB97M(2)": -16.4, "CCSD(T)": -17.0}, "spread_across_methods_in_powers_of_ten": 5.7, "in_ωB97M-V": {"set_by": "the products' parting", "ΔH_kJ_per_mol": 396, "log10_of_the_prefactor_of_exp(−ΔH/RT)_per_s": 20.5}}, "400 °C": {"log10_of_the_rate_per_s": {"ωB97M-V": -10.2, "PBE0-D3(BJ)": -7.7, "r²SCAN-D4": -6.6, "ωB97M(2)": -10.9, "CCSD(T)": -11.4}, "spread_across_methods_in_powers_of_ten": 4.8, "in_ωB97M-V": {"set_by": "the products' parting", "ΔH_kJ_per_mol": 395, "log10_of_the_prefactor_of_exp(−ΔH/RT)_per_s": 20.5}}}, "species": [{"species": "InMe2(dmae)", "name": "(2-dimethylaminoethoxo)dimethylindium", "formula": "C6H16InNO", "spin": "singlet", "starts_relaxed": {"by the learned potential": 24, "by DFT, until clearly higher": 1}, "in_PBE0-D3(BJ)": {"bonds_to_the_centre": [{"ligand": "Me", "count": 2, "distances_Å": {"In–C": 2.158}, "bond_order": 0.83, "relaxed_force_constant_N_per_m": 187, "ligand's_intrinsic_charge_e": -0.34}, {"ligand": "dmae", "count": 1, "binds": "by 2 of its 2 possible donor atoms", "distances_Å": {"In–O": 2.065, "In–N": 2.39}, "sum_of_those_bonds'_orders": 0.92, "ligand's_intrinsic_charge_e": -0.37}], "angles_degrees": {"C–In–C": [131], "C–In–N": [103, 104], "C–In–O": [111, 113], "N–In–O": [79]}, "centre's_charge_e": {"intrinsic": 1.04, "Bader": 1.44}, "dipole_moment_D": 4.35, "highest_filled_level_eV": -6.2, "orbital_gap_eV": 5.75, "zero_point_energy_kJ_per_mol": 565.3, "entropy_at_298_K_J_per_mol_K": 486, "strongest_harmonic_infrared_bands_[cm⁻¹,km/mol]": [[725, 64], [1157, 137], [2908, 102], [2998, 71], [3011, 132]], "atoms_Å": "In 0.000 0.000 0.000; C -0.010 0.317 2.134; H -0.922 -0.091 2.571; H 0.851 -0.157 2.608; H 0.031 1.383 2.357; C 1.402 0.604 -1.524; H 1.429 1.691 -1.608; H 1.091 0.196 -2.486; H 2.413 0.258 -1.300; O -1.886 -0.249 -0.804; C -2.305 -1.558 -0.899; C -1.154 -2.509 -1.211; N -0.066 -2.379 -0.228; C 1.176 -2.945 -0.736; C -0.421 -3.003 1.042; H -2.821 -1.903 0.016; H -3.038 -1.676 -1.712; H -1.493 -3.554 -1.261; H -0.740 -2.237 -2.185; H 1.071 -4.019 -0.940; H 1.972 -2.809 -0.003; H 1.462 -2.438 -1.657; H 0.375 -2.838 1.768; H -1.336 -2.563 1.433; H -0.573 -4.083 0.919"}}, {"species": "InMe2", "name": "dimethylindium", "formula": "C2H6In", "spin": "doublet", "⟨S²⟩_in_ωB97M-V": 0.754, "starts_relaxed": {"by the learned potential": 16, "by DFT, until clearly higher": 1}, "in_PBE0-D3(BJ)": {"bonds_to_the_centre": [{"ligand": "Me", "count": 2, "distances_Å": {"In–C": 2.196}, "bond_order": 0.87, "relaxed_force_constant_N_per_m": 154, "ligand's_intrinsic_charge_e": -0.31}], "angles_degrees": {"C–In–C": [118]}, "centre's_charge_e": {"intrinsic": 0.63, "Bader": 0.77}, "centre's_intrinsic_spin_population": 0.71, "dipole_moment_D": 0.25, "highest_filled_level_eV": -4.88, "orbital_gap_eV": 2.68, "zero_point_energy_kJ_per_mol": 181.3, "entropy_at_298_K_J_per_mol_K": 340, "strongest_harmonic_infrared_bands_[cm⁻¹,km/mol]": [[467, 48], [718, 47], [3043, 39], [3134, 24], [3164, 14]], "atoms_Å": "In 0.000 0.000 0.000; C 1.225 0.946 -1.559; H 1.843 1.720 -1.097; H 1.878 0.186 -1.992; H 0.613 1.384 -2.345; C 0.968 -0.555 1.892; H 0.259 -0.539 2.718; H 1.372 -1.564 1.794; H 1.788 0.138 2.093"}}, {"species": "dmae", "name": "2-dimethylaminoethoxyl radical", "formula": "C4H10NO", "smiles": "CN(C)CC[O]", "spin": "doublet", "⟨S²⟩_in_ωB97M-V": 0.758}], "run_times": ["search over shapes, conformers and spins, with the learned potential OrbMol-v2, 3 runs (9 to 25 atoms): 23 to 188 s each on 4 vCPUs (AMD EPYC).", "PBE0-D3(BJ) relaxations and vibrations, in the DFT code (25 atoms): 327 s on 8 vCPUs (AMD EPYC).", "single points in four functionals, with PBE0's charges and bond orders, in the DFT code (25 atoms): 205 s on 8 vCPUs (AMD EPYC).", "PBE0-D3(BJ) relaxations and vibrations, in the DFT code, 2 runs (9 to 16 atoms): 76 to 90 s each on 4 vCPUs (AMD EPYC).", "single points in four functionals, with PBE0's charges and bond orders, in the DFT code, 2 runs (9 to 16 atoms): 70 to 119 s each on 4 vCPUs (AMD EPYC).", "PBE0 single points without and with spin–orbit coupling, in the DFT code (25 atoms): 24 s on 8 vCPUs (AMD EPYC).", "CCSD(T) in a triple-zeta basis, and MP2 in a quadruple-zeta one, in the DFT code (25 atoms): 25 s on one H200.", "PBE0 single points without and with spin–orbit coupling, in the DFT code, 2 runs (9 to 16 atoms): 22 to 62 s each on 4 vCPUs (AMD EPYC).", "CCSD(T) in a triple-zeta basis, and MP2 in a quadruple-zeta one, in the DFT code (9 atoms): 49 s on 8 vCPUs (AMD EPYC).", "CCSD(T) in a triple-zeta basis, and MP2 in a quadruple-zeta one, in the DFT code (16 atoms): 837 s on 16 vCPUs (AMD EPYC).", "PBE0-D3(BJ) single points of the two unrelaxed fragments, in the DFT code (16 atoms): 15 s on 8 vCPUs (AMD EPYC)."]}